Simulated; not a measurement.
{"formula": "LiSrAuS2", "space_group": "P2/c", "property": "band gap", "method": {"name": "HSE06, without phonons or spin–orbit coupling, but for the values that name the coupling", "program": "dft", "known_error": "In our tests on 150 semiconductors to which it gave 1 to 4 eV, HSE06 missed the measured gap by 0.3 eV on average, and was up to about 1 eV too narrow in ionic ones."}, "notes": ["The change that spin–orbit coupling makes to the gap is from HSE06 made self-consistent with it.", "In our tests on 16 gaps under 4 eV, HSE06 with the coupling was 0.2 eV narrower than measured on average, and it can be 1 eV narrower in an ionic crystal.", "Coordinates of k are in the reciprocal axes of the conventional cell."], "structure": {"cell": {"a": 6.872, "b": 4.669, "c": 7.35, "beta": 105.21}, "sites": [["Li", "2e", 0, 0.4818, 0.25], ["Sr", "2f", 0.5, 0.8052, 0.25], ["Au", "2a", 0, 0, 0], ["S", "4g", 0.2665, 0.3105, 0.0301]], "relaxed_in": "r²SCAN", "starting_structure": "a calculated one from the Alexandria database"}, "values": {"band_gap_eV": 3.0, "gap_type": "indirect", "valence_top_at": "zone-boundary point k = (0.5, 0, 0)", "conduction_bottom_at": "Γ", "least_direct_gap_eV": 3.36, "least_direct_gap_at": "zone-boundary point k = (0.5, 0, 0)", "band_gap_with_spin_orbit_eV": 2.9, "least_direct_gap_with_spin_orbit_eV": 3.23}, "ground_state": {"method": "r²SCAN", "program": "dft", "energy_above_hull_meV_per_atom": 37, "band_gap_eV": 2.44, "band_gap_with_spin_orbit_eV": 2.33, "magnetic_order": "none"}, "run_times": {"this_property": ["HSE06 single point with band energies, 2 runs (10 atoms): 10 s (18 k-points, bands at 1 k-point) and 21 s (50 k-points, bands at 5 k-points) on 16 vCPUs (Intel Xeon).", "HSE06+SOC single point with band energies (10 atoms, 18 k-points, bands at 1 k-point): 78 s on 16 vCPUs (Intel Xeon).", "Together these used 29 vCPU-minutes."]}}